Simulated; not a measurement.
{"formula": "C8H8CuN6O4", "space_group": "P2_1/c", "property": "core-level shift in X-ray photoemission", "of": {"line": "C 1s", "reference": "graphite, in space group 194"}, "method": {"name": "r²SCAN without spin–orbit coupling, with a core electron taken out of one atom in a supercell of 108 atoms, and the valence electrons relaxed (ΔSCF). Our own script subtracts the reference crystal's result", "program": "VASP 6.6.1, with our DFT code and pydefect 0.10.1 for a charged supercell's images", "known_error": "Our only tests on magnets were ten lines of Fe, Co, Ni, NiO, Co₃Sn₂S₂, CuBi₂O₄ and VN (to which r²SCAN gives moments), of which divalent Cu's lay 1.5 eV below the measured one, and the others from 0.7 below to 0.4 above, while in ionic oxides without moments most lines were about 1 eV too high."}, "notes": ["The hole leaves the supercell charged. The screening part includes a correction of +0.58 eV for its periodic images, with the electrons' permittivity of 2.7 to 4.6 that our DFT code gives in PBEsol+U.", "Counted from the valence band's top, as the known error's measurements of such crystals are too, a shift tells as much of that top as of the atom's charge. Counted from the Fermi level, as most spectra are, the line would lie higher by up to that top's real distance from the conduction band. The top is r²SCAN's, whose error differs between kinds of state, so a small shift between two crystals with unlike tops may be the functional's.", "The sites of C are numbered as the structure lists them, and a value without a site is the mean over its atoms.", "A positive shift is a higher binding energy than the reference's. The initial-state part is from the level's depth in the ground state, and the screening part is positive where the hole is screened less well than in the reference. Satellites, vibrations and surfaces are left out.", "The level's depth is from the crystal's own cell, and the screening part from two runs of the supercell with the same settings, with the hole and without. There the hole's atom is a species of its own, and the others may have softer PAW files.", "The reference was calculated at its measured structure.", "The remaining notes are on the crystal's structure and ground state.", "Without a U, the gap in r²SCAN+rVV10 of a compound with moments on an open d shell can be several times too narrow.", "r²SCAN+rVV10 can choose the wrong magnetic order, or give one to a crystal that really has none."], "caution": "The crystal's structure or ground state is in some doubt; see the notes after the results.", "values": {"binding_energy_from_the_valence_band_top_eV": 286.15, "binding_energy_shift_eV": 1.75, "initial_state_part_eV": 0.68, "screening_part_eV": 1.07, "binding_energy_from_the_valence_band_top_by_site_eV": {"C1": 285.37, "C2": 285.67, "C3": 287.39, "C4": 286.19}, "binding_energy_shift_by_site_eV": {"C1": 0.97, "C2": 1.27, "C3": 2.99, "C4": 1.79}, "initial_state_part_by_site_eV": {"C1": 0.37, "C2": 0.09, "C3": 2.13, "C4": 0.15}, "screening_part_by_site_eV": {"C1": 0.6, "C2": 1.18, "C3": 0.86, "C4": 1.64}, "counted_from": "the valence band's top", "reference_counted_from": "the Fermi level"}, "structure": {"cell": {"a": 11.605, "b": 6.434, "c": 7.395, "beta": 106.19}, "sites": [["Cu", "2a", 0, 0, 0], ["C", "4e", 0.17, 0.0381, 0.8003], ["C", "4e", 0.2283, 0.0453, 0.6579], ["C", "4e", 0.2332, 0.5144, 0.494], ["C", "4e", 0.4211, 0.5672, 0.7159], ["O", "4e", 0.0116, 0.6507, 0.8774], ["O", "4e", 0.351, 0.5345, 0.5242], ["N", "4e", 0.054, 0.0836, 0.7744], ["N", "4e", 0.1725, 0.5289, 0.6145], ["N", "4e", 0.2784, 0.0432, 0.5423], ["H", "4e", 0.2164, 0.5488, 0.7531], ["H", "4e", 0.3945, 0.7116, 0.7703], ["H", "4e", 0.4088, 0.0628, 0.3033], ["H", "4e", 0.4865, 0.0759, 0.7891]], "relaxed_in": "r²SCAN+rVV10", "starting_structure": "a measured one from the Crystallography Open Database"}, "ground_state": {"method": "r²SCAN+rVV10", "program": "our DFT code", "energy_above_hull_meV_per_atom": 421, "magnetic_order": "ferromagnetic", "kind_of_order_is_decided_in_this_method": false}, "notes_on_the_results": {"notes": ["The spins were started in the crystal's ferromagnetic order. The reference, graphite, is calculated with no moments allowed, so any shift includes what the moments themselves do.", "The remaining notes are on the crystal's structure and ground state.", "Its volume ends 6% smaller than in the measured structure from which it began. The calculation leaves out thermal and zero-point expansion.", "The magnetic order is undecided, since the lowest states are too close to rank with confidence.", "The gap depends on the order: in r²SCAN+rVV10 and on the same k-points, another state, with opposed spins and no net moment, has a gap that is 0.10 eV wider."]}, "run_times": {"this_property": ["Our DFT code, PBEsol+U DFPT permittivity and Born charges with their ground state (54 atoms, 72 k-points, further k-points of its own for the field's response, spin-polarised): 3.9 min on 16 vCPUs (AMD EPYC).", "pydefect, image-charge correction: 2 s on 4 vCPUs (AMD EPYC).", "Its runs, timed or not, include those on its reference."]}}